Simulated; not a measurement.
{"formula": "Na5AuO2Se", "space_group": "P4/mmm", "property": "orbital make-up of the electronic states", "method": {"name": "r²SCAN, with Löwdin's projections of the states", "program": "our DFT code", "known_error": "In our tests on 61 crystals, our DFT code and VASP agreed within 0.05 eV on a centre and 1 point on a share nine times in ten, but another choice of orbitals often changes a share by 10 to 60% of itself, and typically moves a centre by 0.1 eV, or by 0.3 for an early metal's d and 0.7 for a metal's p."}, "notes": ["Our DFT code projects the states on free atoms' orbitals, made orthogonal by Löwdin's method, and our own script averages over energy, so counts and shares are approximate.", "A shell's centre is the mean energy of the middle 80% of its filled states, over all its element's atoms, and its marks are the means around their 10% and 90% points. Its count includes its share of the bonds, so a formally empty shell has one too.", "What a shell has below the lowest energy that is counted, as in the 2s bands of N, O and F, is left out, so its count can be short.", "Energies are from the valence-band top, and states are counted down to −12 eV. A shell may have gaps between its marks, so its centre is a mean and needn't be a level. Weight in a distant band can pull a mark far out, and the centre too.", "The shares of the highest filled and the lowest empty state are means over any states that are degenerate with them. Those within 0.3 eV can differ, since a flatter band nearby can outweigh that state.", "These states are calculated without spin–orbit coupling, which would split Au 5d and Se 4p.", "The remaining notes are on the crystal's structure and ground state.", "In our tests on compounds of Rh, Ir, Pd, Pt or Au with oxygen or a halogen, the gap in r²SCAN was typically 30 to 50% narrower than HSE06's, which may itself be too wide.", "With spin–orbit coupling a gap in r²SCAN is usually too narrow, so it needn't be nearer the real one than the gap without."], "caution": "Some of these results are doubtful; see the notes after them.", "values": {"filled_shells": {"Au 5d": {"electrons_per_atom": 9.4, "centre_eV": -3.13, "lower_mark_eV": -4.6, "upper_mark_eV": -0.8}, "O 2p": {"electrons_per_atom": 5.3, "centre_eV": -2.17, "lower_mark_eV": -4.7, "upper_mark_eV": -0.3}, "Se 4p": {"electrons_per_atom": 5.3, "centre_eV": -1.09, "lower_mark_eV": -1.9, "upper_mark_eV": -0.4}}, "shares_within_0.3_eV_of_the_valence_band_top_percent": {"O 2p": 56, "Au 5d": 25, "Se 4p": 16, "the rest": 2}, "shares_within_0.3_eV_of_the_conduction_band_bottom_percent": {"O 2p": 14, "Se 4p": 2, "Au 5d": 1, "the rest": 83}, "shares_of_the_highest_filled_state_percent": {"O 2p": 48, "Se 4p": 33, "Au 5d": 18, "the rest": 1}, "shares_of_the_lowest_empty_state_percent": {"O 2p": 15, "the rest": 85}}, "structure": {"cell": {"a": 4.587, "c": 8.522}, "sites": [["Na", "1a", 0, 0, 0], ["Na", "4i", 0, 0.5, 0.238], ["Au", "1b", 0, 0, 0.5], ["O", "2g", 0, 0, 0.2653], ["Se", "1c", 0.5, 0.5, 0]], "relaxed_in": "r²SCAN", "starting_structure": "a calculated one, made by putting other elements into a structure from the Materials Project or the Crystallography Open Database and relaxing it with the learned potential PET-OMat"}, "ground_state": {"method": "r²SCAN", "program": "our DFT code", "energy_above_hull_meV_per_atom": 0, "magnetic_order": "none"}, "notes_on_the_results": {"notes": ["The rest of the states lies in shells that aren't named, such as most elements' outer s, or in no orbital, as between the atoms. At the conduction-band bottom it is so large that the named shells are a poor description. Most metals' empty p shells aren't projected on, so their neighbours' counts and shares take in part of that weight."]}, "run_times": {"this_property": ["Our DFT code, r²SCAN single point with density of states (9 atoms, 108 k-points, 1,008-point k-mesh for the density of states): 14 s on 16 vCPUs (Intel Xeon)."]}}